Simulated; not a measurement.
{"material": "amorphous Mg₀.₉Sr₀.₁O₀.₇₃N₀.₁₈ on GaN", "family": "amorphous insulators on GaN and silicon carbide", "design": {"channel": "GaN", "host": "Mg", "guest": "Sr", "share": 0.1, "nitrogen": 0.2}, "what": "one cell of amorphous Mg₀.₉Sr₀.₁O₀.₇₃N₀.₁₈", "formula": "Mg62Sr7N12O51", "method": "Quenched from the melt with the learned potential PET-MAD, which also gave the vibrations, and relaxed with its cell in r²SCAN (our DFT code). The gap with vibrations is from one snapshot, so its difference from the gap at rest is noisy. A gap is at Γ. It passes over one filled level for every 20 anions, and up to as many empty ones that are spread over fewer than ten atoms. The optical permittivity is from r²SCAN in VASP.", "check_against_measurements": {"summary": "Barriers for holes were compared with 18 photoemission values from three groups, mostly of simple oxides on GaN. A change of insulator within one group's values was 0.63 eV off, against 1.03 eV for predicting no change, but among the metal oxides alone it was hardly better than predicting no change. Barriers for electrons failed the same check (1.6 eV off, no better than no change), and oxynitrides, the interface's own dipole and the other properties are unchecked.", "properties": {"barrier for holes": {"bar": "missed, with an error in a change of 0.63 eV, where 0.5 was allowed and predicting no change gives 1.03", "least_change_taken_as_resolved": "0.65 eV"}}, "failed": {"barrier for electrons": "an error in a change of 1.63 eV, against a bar of 0.50 and 1.60 for predicting no change"}}, "known_limit": "Against 12 measured cases on GaN and SiC, ten of this method's conduction edges were within about 0.8 eV, as often high as low. MgO's was about 3 eV too low, and that of an oxide of Al and Ti 1.5 eV too high. So a change in the barrier for electrons between insulators was no better than predicting none.", "caveats": ["By our own rule, a cell is partly crystallised if its cations' strongest Bragg peak is over half a perfect crystal's. Glassy ones have 0.15 to 0.4 of it, and some lie between.", "The hybrid's gaps of these glasses can miss those of real films by about 2 eV either way. Silica's is 9.9 eV against a measured 8.9 (Afanas'ev and Stesmans, 2000), and MgO's barriers on GaN are 2.3 eV for holes and 0.1 for electrons, against a measured 1.2 and 2.8 (Supardan and colleagues, 2019)."], "quench_ps": 13.8, "partly_crystallised": false, "density_g_cm3": 3.056, "optical_permittivity_zz": 3.436, "gap_ev": {"r2scan": 2.148, "hse06": 2.868, "dielectric_dependent_pbe0": 3.9, "dielectric_dependent_pbe0_with_vibrations": 3.628}, "cations": {"Mg": {"anions_around": 4.177, "median_bond_angstrom": 2.035}, "Sr": {"anions_around": 6.143, "median_bond_angstrom": 2.633}}, "largest_force_left_ev_angstrom": 0.031, "structure_from_learned_potential": {"lattice_angstrom": [[11.889, 0.0, 0.0], [0.0, 11.889, 0.0], [0.0, 0.0, 11.889]], "sites_fractional": [["Mg", 0.906, 0.2388, 0.5922], ["Mg", 0.801, 0.2272, 0.3776], ["Mg", 0.5688, 0.1006, 0.8659], ["Mg", 0.8703, 0.1743, 0.103], ["O", 0.8254, 0.6343, 0.307], ["O", 0.3302, 0.6197, 0.0049], ["Mg", 0.2206, 0.8901, 0.7292], ["O", 0.202, 0.5799, 0.6488], ["N", 0.9577, 0.8171, 0.2058], ["O", 0.8495, 0.0562, 0.6827], ["Mg", 0.0119, 0.3678, 0.2232], ["Mg", 0.4043, 0.0406, 0.0129], ["Mg", 0.1109, 0.3244, 0.4869], ["O", 0.8726, 0.27, 0.2356], ["Sr", 0.0229, 0.9567, 0.5638], ["Sr", 0.3472, 0.8016, 0.4508], ["Mg", 0.7735, 0.0003, 0.3213], ["Mg", 0.1485, 0.1888, 0.1478], ["O", 0.9272, 0.6029, 0.6421], ["O", 0.9886, 0.2148, 0.8323], ["Mg", 0.0955, 0.8598, 0.3138], ["Mg", 0.2728, 0.9893, 0.2648], ["Mg", 0.5687, 0.5977, 0.5287], ["O", 0.0592, 0.1686, 0.5525], ["Mg", 0.7635, 0.5346, 0.012], ["Mg", 0.069, 0.6777, 0.5971], ["Mg", 0.2337, 0.5206, 0.4992], ["N", 0.7338, 0.7132, 0.0468], ["Sr", 0.4301, 0.3398, 0.6337], ["O", 0.1244, 0.0191, 0.7891], ["Mg", 0.7696, 0.0053, 0.5506], ["Mg", 0.1203, 0.6241, 0.3461], ["N", 0.596, 0.4707, 0.9967], ["O", 0.557, 0.268, 0.8479], ["Mg", 0.6692, 0.798, 0.899], ["N", 0.2285, 0.8187, 0.2113], ["O", 0.092, 0.342, 0.0711], ["O", 0.4127, 0.5058, 0.7726], ["N", 0.415, 0.4166, 0.2779], ["Mg", 0.0557, 0.1302, 0.3866], ["O", 0.2696, 0.3672, 0.5159], ["O", 0.5514, 0.1049, 0.0472], ["N", 0.7799, 0.0195, 0.1533], ["O", 0.9882, 0.6445, 0.9982], ["O", 0.8737, 0.4722, 0.1203], ["Mg", 0.2298, 0.9131, 0.0635], ["Mg", 0.3458, 0.7271, 0.1329], ["Mg", 0.347, 0.6363, 0.6996], ["O", 0.7954, 0.3016, 0.7171], ["Sr", 0.5231, 0.889, 0.2108], ["Mg", 0.6582, 0.8019, 0.4603], ["Mg", 0.6143, 0.2701, 0.0097], ["Mg", 0.2972, 0.323, 0.3571], ["O", 0.6522, 0.491, 0.2845], ["Mg", 0.92, 0.6225, 0.1746], ["Mg", 0.7121, 0.3954, 0.6027], ["Mg", 0.5385, 0.4329, 0.1577], ["O", 0.6138, 0.9457, 0.5344], ["O", 0.6994, 0.8396, 0.3035], ["Mg", 0.7642, 0.3893, 0.2042], ["O", 0.5367, 0.7095, 0.884], ["Mg", 0.8111, 0.929, 0.785], ["O", 0.078, 0.803, 0.7061], ["O", 0.0221, 0.1042, 0.0805], ["O", 0.8708, 0.0853, 0.4318], ["Mg", 0.8273, 0.169, 0.8082], ["Mg", 0.9903, 0.4733, 0.9966], ["O", 0.0908, 0.45, 0.8559], ["O", 0.3297, 0.3545, 0.9846], ["N", 0.8264, 0.3695, 0.4769], ["Mg", 0.0247, 0.0829, 0.9173], ["Mg", 0.8228, 0.7271, 0.6143], ["O", 0.6513, 0.1276, 0.3557], ["Mg", 0.8943, 0.7654, 0.3748], ["Mg", 0.5518, 0.5966, 0.7666], ["N", 0.2533, 0.2598, 0.7621], ["O", 0.2853, 0.6223, 0.3866], ["O", 0.028, 0.364, 0.6412], ["O", 0.4068, 0.0788, 0.8495], ["O", 0.2698, 0.0676, 0.1135], ["O", 0.4972, 0.6727, 0.1789], ["Mg", 0.1756, 0.4154, 0.7085], ["Mg", 0.0458, 0.8824, 0.8477], ["O", 0.3139, 0.7719, 0.7823], ["Mg", 0.3867, 0.2492, 0.874], ["O", 0.4177, 0.149, 0.5498], ["Mg", 0.8804, 0.7591, 0.9564], ["Mg", 0.1062, 0.1784, 0.717], ["N", 0.1587, 0.9966, 0.3919], ["Mg", 0.9514, 0.4729, 0.5447], ["Mg", 0.69, 0.3856, 0.8348], ["Mg", 0.4311, 0.5854, 0.3182], ["Sr", 0.249, 0.4633, 0.1385], ["Mg", 0.9511, 0.9589, 0.1046], ["O", 0.8352, 0.8546, 0.512], ["O", 0.4123, 0.9846, 0.3586], ["Mg", 0.9507, 0.3706, 0.7903], ["Mg", 0.4193, 0.483, 0.9336], ["O", 0.0538, 0.7494, 0.4401], ["Mg", 0.7661, 0.5227, 0.4091], ["Mg", 0.6553, 0.6624, 0.2704], ["Mg", 0.6403, 0.1351, 0.1882], ["Sr", 0.5028, 0.8856, 0.7046], ["O", 0.7203, 0.6502, 0.5141], ["O", 0.6791, 0.5089, 0.7228], ["Sr", 0.1496, 0.6464, 0.8611], ["Mg", 0.8221, 0.5808, 0.7692], ["Mg", 0.5722, 0.6426, 0.0331], ["O", 0.765, 0.1907, 0.9638], ["Mg", 0.559, 0.3741, 0.3637], ["O", 0.3119, 0.9587, 0.6176], ["O", 0.394, 0.8722, 0.0384], ["O", 0.8475, 0.4671, 0.8844], ["O", 0.5295, 0.6976, 0.3977], ["N", 0.9081, 0.9371, 0.9299], ["Mg", 0.0916, 0.7355, 0.1111], ["O", 0.6321, 0.2957, 0.1728], ["O", 0.0789, 0.4995, 0.4486], ["N", 0.1369, 0.2695, 0.3099], ["Mg", 0.3872, 0.7578, 0.9204], ["O", 0.4874, 0.6871, 0.6351], ["O", 0.797, 0.7497, 0.7864], ["Mg", 0.5288, 0.0641, 0.454], ["Mg", 0.7868, 0.8324, 0.164], ["Mg", 0.2961, 0.0523, 0.481], ["O", 0.1377, 0.824, 0.9695], ["O", 0.5718, 0.4303, 0.5163], ["Mg", 0.7405, 0.0196, 0.9883], ["Mg", 0.1744, 0.3241, 0.9217], ["N", 0.6563, 0.9598, 0.8475], ["O", 0.0832, 0.577, 0.1961], ["Mg", 0.3325, 0.1069, 0.7032]]}, "structure_after_r2scan": {"lattice_angstrom": [[11.927, 0.065, 0.04], [0.065, 11.732, -0.147], [0.04, -0.147, 12.055]], "sites_fractional": [["Mg", 0.9035, 0.2309, 0.5865], ["Mg", 0.8017, 0.2334, 0.3756], ["Mg", 0.5687, 0.0997, 0.8692], ["Mg", 0.8684, 0.1804, 0.1045], ["O", 0.8251, 0.6325, 0.3066], ["O", 0.3316, 0.6218, 0.0036], ["Mg", 0.2198, 0.8885, 0.7301], ["O", 0.2049, 0.576, 0.6526], ["N", 0.9564, 0.8172, 0.2068], ["O", 0.854, 0.0507, 0.6843], ["Mg", 0.0185, 0.3769, 0.2243], ["Mg", 0.4032, 0.0449, 0.0136], ["Mg", 0.1148, 0.3218, 0.488], ["O", 0.8767, 0.2775, 0.2381], ["Sr", 0.0251, 0.9519, 0.5634], ["Sr", 0.3441, 0.8052, 0.452], ["Mg", 0.7671, 0.0063, 0.3218], ["Mg", 0.1458, 0.1901, 0.1468], ["O", 0.9253, 0.6009, 0.6428], ["O", 0.9868, 0.2157, 0.8335], ["Mg", 0.0963, 0.8556, 0.3134], ["Mg", 0.2719, 0.989, 0.2653], ["Mg", 0.5655, 0.5977, 0.525], ["O", 0.0604, 0.1645, 0.5498], ["Mg", 0.7619, 0.5347, 0.0091], ["Mg", 0.069, 0.67, 0.5963], ["Mg", 0.2385, 0.5184, 0.5026], ["N", 0.7346, 0.7165, 0.0428], ["Sr", 0.4285, 0.3378, 0.632], ["O", 0.1232, 0.0195, 0.7903], ["Mg", 0.7707, 0.0036, 0.5542], ["Mg", 0.1163, 0.615, 0.3522], ["N", 0.5964, 0.4708, 0.9977], ["O", 0.5581, 0.2677, 0.8467], ["Mg", 0.6705, 0.7971, 0.8969], ["N", 0.2249, 0.8177, 0.205], ["O", 0.0961, 0.3406, 0.0685], ["O", 0.414, 0.5065, 0.7738], ["N", 0.4153, 0.4166, 0.2734], ["Mg", 0.0627, 0.1277, 0.3848], ["O", 0.2746, 0.3618, 0.5086], ["O", 0.5494, 0.11, 0.0457], ["N", 0.7772, 0.0218, 0.1538], ["O", 0.9952, 0.6445, 0.0061], ["O", 0.8698, 0.4731, 0.1125], ["Mg", 0.2306, 0.915, 0.0628], ["Mg", 0.3485, 0.7294, 0.1305], ["Mg", 0.3475, 0.6368, 0.7003], ["O", 0.7942, 0.2985, 0.7138], ["Sr", 0.5254, 0.8951, 0.209], ["Mg", 0.6581, 0.8035, 0.4603], ["Mg", 0.6166, 0.2745, 0.0074], ["Mg", 0.2971, 0.3232, 0.3497], ["O", 0.6522, 0.4908, 0.2894], ["Mg", 0.9225, 0.6198, 0.1758], ["Mg", 0.7108, 0.3944, 0.6013], ["Mg", 0.5419, 0.4358, 0.1584], ["O", 0.6144, 0.9496, 0.5351], ["O", 0.698, 0.841, 0.3048], ["Mg", 0.7667, 0.395, 0.2032], ["O", 0.5387, 0.7081, 0.8847], ["Mg", 0.8126, 0.9264, 0.786], ["O", 0.0792, 0.7987, 0.7064], ["O", 0.0195, 0.1053, 0.0814], ["O", 0.8613, 0.0898, 0.4373], ["Mg", 0.8278, 0.1687, 0.807], ["Mg", 0.9899, 0.4707, 0.9953], ["O", 0.0902, 0.4495, 0.8564], ["O", 0.3312, 0.3566, 0.98], ["N", 0.8275, 0.3707, 0.4793], ["Mg", 0.0223, 0.0851, 0.9193], ["Mg", 0.8215, 0.7252, 0.6123], ["O", 0.6443, 0.1345, 0.351], ["Mg", 0.8938, 0.7665, 0.3733], ["Mg", 0.5509, 0.5979, 0.7626], ["N", 0.2526, 0.2594, 0.7607], ["O", 0.2823, 0.6213, 0.3902], ["O", 0.0294, 0.3592, 0.6432], ["O", 0.4067, 0.0767, 0.8493], ["O", 0.2698, 0.07, 0.1162], ["O", 0.4985, 0.6744, 0.1798], ["Mg", 0.1735, 0.4138, 0.711], ["Mg", 0.0454, 0.8826, 0.8467], ["O", 0.3152, 0.7738, 0.7857], ["Mg", 0.3887, 0.2509, 0.8689], ["O", 0.4189, 0.1434, 0.5581], ["Mg", 0.8827, 0.7574, 0.9593], ["Mg", 0.103, 0.1791, 0.7164], ["N", 0.1624, 0.991, 0.3946], ["Mg", 0.9508, 0.4673, 0.5496], ["Mg", 0.6885, 0.3846, 0.8315], ["Mg", 0.4278, 0.5875, 0.3178], ["Sr", 0.2515, 0.4638, 0.1348], ["Mg", 0.9479, 0.9603, 0.1054], ["O", 0.8352, 0.852, 0.5118], ["O", 0.412, 0.9866, 0.3584], ["Mg", 0.9499, 0.3704, 0.7883], ["Mg", 0.4237, 0.4844, 0.9326], ["O", 0.0514, 0.7484, 0.4398], ["Mg", 0.7684, 0.5228, 0.4107], ["Mg", 0.6528, 0.6624, 0.2753], ["Mg", 0.6379, 0.1388, 0.1848], ["Sr", 0.5028, 0.8897, 0.7041], ["O", 0.7169, 0.6498, 0.5142], ["O", 0.6786, 0.5077, 0.7227], ["Sr", 0.154, 0.6459, 0.8631], ["Mg", 0.8197, 0.5808, 0.7671], ["Mg", 0.5736, 0.6454, 0.0331], ["O", 0.7673, 0.1917, 0.963], ["Mg", 0.5569, 0.3728, 0.3619], ["O", 0.3064, 0.9557, 0.6163], ["O", 0.3961, 0.8742, 0.0403], ["O", 0.8475, 0.4701, 0.8809], ["O", 0.5271, 0.6986, 0.3985], ["N", 0.9072, 0.9363, 0.931], ["Mg", 0.0908, 0.7439, 0.1084], ["O", 0.6396, 0.2991, 0.1677], ["O", 0.0813, 0.5005, 0.4629], ["N", 0.1374, 0.2675, 0.3097], ["Mg", 0.3898, 0.7597, 0.9202], ["O", 0.4861, 0.6873, 0.6353], ["O", 0.7969, 0.7493, 0.7844], ["Mg", 0.5287, 0.067, 0.4544], ["Mg", 0.7856, 0.8322, 0.1654], ["Mg", 0.2958, 0.054, 0.484], ["O", 0.1366, 0.8285, 0.9684], ["O", 0.5701, 0.4271, 0.5152], ["Mg", 0.7446, 0.0195, 0.987], ["Mg", 0.1767, 0.3238, 0.9195], ["N", 0.6575, 0.9591, 0.8467], ["O", 0.074, 0.5522, 0.2102], ["Mg", 0.3296, 0.105, 0.7051]]}, "run_times": ["r²SCAN and HSE06 on the channel's crystal in our DFT code (4 atoms): 11 s on 16 vCPUs (Intel Xeon).", "melt, quench and vibrations of the glass with PET-MAD, 6 runs (132 atoms): 2,327 to 2,638 s each on 4 vCPUs (AMD EPYC).", "r²SCAN relaxation of the glass in our DFT code, 6 runs (132 atoms): 202 to 962 s each on 16 vCPUs (AMD EPYC, Intel Xeon).", "levels of the glass in our DFT code, once with HSE06 and twice with dielectric-dependent PBE0, 6 runs (132 atoms): 312 to 598 s each on 16 vCPUs (AMD EPYC, Intel Xeon).", "melt and quench of the insulator on the channel with PET-MAD, 10 runs (310 atoms): 748 to 3,201 s each on 16 vCPUs (AMD EPYC, Intel Xeon).", "r²SCAN relaxation of the stack in our DFT code, 10 runs (400 atoms): 369 to 1,045 s each on 16 vCPUs (AMD EPYC)."]}